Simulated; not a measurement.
{"formula": "AgMnF5", "space_group": "C2/c", "property": "Bader charges", "method": {"name": "r²SCAN+U (U = 1.7 eV on Mn), with Bader's analysis of the density", "program": "our DFT code", "known_error": "In our tests on over 100 crystals, our DFT code's and VASP's mean charges of an element differed by 0.01 e in the median, and by about 0.3 e at most, in perchlorates, where our DFT code's match a calculation with all the electrons."}, "notes": ["A Bader charge is not an oxidation state: in a salt it's usually smaller, and in an alloy it also counts how the atoms share the space.", "Our own script averages the atoms' charges, and gives any maximum of the density on a bond between two like atoms of a non-metal or metalloid to those atoms.", "Electrons between the atoms, as in an electride, count as an atom's unless the density has a maximum there.", "The remaining notes are on the crystal's structure and ground state.", "r²SCAN+U can choose the wrong magnetic order, or give one to a crystal that really has none."], "caution": "The crystal's structure or ground state is in some doubt; see the notes after the results.", "structure": {"cell": {"a": 7.626, "b": 7.853, "c": 7.586, "beta": 120.69}, "sites": [["Ag", "4a", 0, 0, 0], ["Mn", "4b", 0, 0.5, 0], ["F", "4e", 0, 0.459, 0.25], ["F", "8f", 0.0275, 0.2717, 0.9748], ["F", "8f", 0.222, 0.023, 0.3539]], "relaxed_in": "r²SCAN+U (U = 1.7 eV on Mn)", "starting_structure": "a calculated one, made by putting other elements into a structure from the Materials Project or the Crystallography Open Database and relaxing it with the learned potential PET-OMat"}, "values": {"mean_charges_e": {"Ag": 1.12, "Mn": 2.18, "F": -0.66}, "mean_basin_volumes_Å3": {"Ag": 17.3, "Mn": 6.7, "F": 14.7}}, "ground_state": {"method": "r²SCAN+U", "program": "our DFT code", "energy_above_hull_meV_per_atom": 2, "magnetic_order": "ferrimagnetic"}, "notes_on_the_results": {"notes": ["The remaining notes are on the crystal's structure and ground state.", "The crystal comes out as a metal with its U, which suits insulators: a U favours moments, and an order of charges or orbitals that would open a gap can be missed."]}, "run_times": {"this_property": ["Our DFT code, r²SCAN+U single point with Bader charges (14 atoms, 480 k-points, spin-polarised): 67 s on 16 vCPUs (AMD EPYC)."]}}